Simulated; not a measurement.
{"formula": "CaCrSi4O10", "space_group": "P4/ncc", "property": "band gap and magnetic moments under pressure", "method": {"name": "r²SCAN+U (U = 1 eV on Cr), from cells of slightly less and more volume with the shape and atoms relaxed, at 0 K", "program": "dft", "known_error": "In our tests of r²SCAN on nine mostly stiff crystals without moments, the gap's dE/d ln V was on average 1.0 eV from the measured one and its dE/dP 7 meV per GPa, though a soft crystal's error per GPa can be many times that, and those tests say nothing of a magnet's slopes."}, "notes": ["The remaining notes are on the crystal's structure and ground state.", "In our tests on oxides, the gap in r²SCAN with a U missed measured ones by 0.5 eV on average, and was about as often too wide as too narrow.", "r²SCAN+U can choose the wrong magnetic order, or give one to a crystal that really has none."], "caution": "The crystal's structure or ground state is in some doubt; see the notes after the results.", "values": {"gap_slope_with_pressure_meV_per_GPa": -14.5, "gap_slope_with_log_volume_eV": 1.48, "least_direct_gap_slope_with_log_volume_eV": 1.49, "log_moment_slope_with_log_volume": 0.05, "hydrostatic_bulk_modulus_GPa": 102}, "structure": {"origin_choice": 2, "cell": {"a": 7.389, "c": 15.155}, "sites": [["Ca", "4b", 0.75, 0.25, 0], ["Cr", "4c", 0.25, 0.25, 0.0795], ["Si", "16g", 0.0022, 0.0781, 0.3526], ["O", "8f", 0.5428, 0.4572, 0.25], ["O", "16g", 0.0004, 0.1457, 0.0815], ["O", "16g", 0.0004, 0.2043, 0.8729]], "relaxed_in": "r²SCAN+U (U = 1 eV on Cr)", "starting_structure": "a measured one from the Crystallography Open Database"}, "ground_state": {"method": "r²SCAN+U", "program": "dft", "energy_above_hull_meV_per_atom": 24, "band_gap_eV": 3.33, "magnetic_order": "antiferromagnetic", "kind_of_order_is_decided_in_this_method": false}, "notes_on_the_results": {"notes": ["With 2% less and more volume (steps of 0.02 in ln V), and the shape and atoms relaxed, in the same magnetic order, the pressure changes by +2.16 and −1.92 GPa, which is a bulk modulus of 102 GPa. Each 1% of volume changes a by 0.20% and c by 0.59%.", "The r²SCAN+U gap changes by −30 meV when squeezed and by +29 meV when stretched, so dE/d ln V is 1.48 eV and dE/dP is −14.5 meV per GPa.", "The gap stays direct, so the least direct gap has nearly the same slope.", "The integral of the spin density's size, which is 0.26 μB per atom, changes by −0.10% when squeezed and by +0.11% when stretched, so d ln m/d ln V is 0.05.", "The remaining notes are on the crystal's structure and ground state.", "The lowest calculated mixture of competing phases rests on the fitted energy of Cr, with which that metal's compounds are usually off by 0.1 eV for each of its atoms, and seldom by over 0.3. Alloys and other metal-rich compounds of Cr are left out in r²SCAN+U, and one of them might lower the mixture.", "The magnetic order is undecided, since the lowest states are too close to rank with confidence.", "The gap depends on the order: in r²SCAN+U and on the same k-points, another state, with a net moment of 2.0 μB per formula unit, has a gap that is 0.14 eV narrower."]}, "run_times": {"this_property": ["r²SCAN+U relaxation in a fixed cell, 5 runs (64 atoms, 75 k-points, spin-polarised): from 1.7 min (2 steps) to 3.6 min (5 steps) on 16 vCPUs (AMD EPYC), summing to 13 min.", "r²SCAN+U single point with band energies, 3 runs (64 atoms, 75 k-points, bands at 19 k-points, spin-polarised): 1.9 to 2.0 min each on 16 vCPUs (AMD EPYC), summing to 5.8 min.", "Together these used 5.1 vCPU-hours."]}}